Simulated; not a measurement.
{"reaction": "Si(NCO)4 → Si(NCO)3 + NCO", "what": "Loss of NCO from tetrakis(isocyanato)silane as a radical, in the gas", "ligands": {"NCO": "isocyanato"}, "about": "Each species is calculated as one uncharged molecule in vacuum, in its lowest form found, whatever its form in a real solid, liquid or vapour. Molecules are chosen to fill series, and some have never been made.", "series": ["Loss of NCO from M(NCO)4 as a radical, in the gas", "Loss of X from SiX4 as a radical, in the gas", "Loss of NCO from Si(NCO)Z3 as a radical, in the gas"], "method": {"program": "The DFT code, in Gaussian basis sets, with all electrons and scalar relativity (X2C).", "structures": "Shapes, conformers and spins were searched with the learned potential OrbMol-v2. The lowest few of each spin were then relaxed in PBE0-D3(BJ), which also gave the harmonic vibrations. That used x2c-TZVPPall on C and H, and the energies' basis on other atoms.", "energies": "Single points on those structures, each with a search for lower electronic states, in x2c-TZVPPall (quadruple zeta from K on) with added diffuse functions, and with no counterpoise correction. Open shells are unrestricted, and so is a singlet where that lowers it. Each species has the spin that is lowest in ωB97M-V, which is the main method. ωB97M(2) is a double hybrid.", "CCSD(T)": "On restricted Hartree–Fock orbitals, in x2c-TZVPPall, plus MP2's change on going to x2c-QZVPPall with added diffuse functions. Hf to Hg instead have cc-pwCVTZ-PP and cc-pwCVQZ-PP, with core potentials. The valence is correlated, with any shells just under it, and the rest is frozen. It isn't extrapolated to a complete basis.", "thermal_terms": "An ideal gas at 1 bar, of rigid rotors with PBE0-D3(BJ)'s unscaled harmonic vibrations. The entropy of modes under about 100 cm⁻¹ is damped by Grimme's formula. Only one conformer counts, so entropies and free energies of floppy molecules are rough. All the methods share these terms, and the spin–orbit shift.", "charges_and_bond_orders": "Intrinsic charges and spin populations come from the DFT code's own form of intrinsic atomic orbitals, and bond orders are Wiberg–Mayer indices in similar orbitals.", "spin_orbit_coupling": "Only degenerate radicals' first-order lowering is counted, from their PBE0 orbitals, or for a free atom from the DFT code's built-in PBE atom."}, "check_against_measurements": "This reaction counts as unchecked, as the check had too few cases like it. On 36 measured main-group bond enthalpies (nearly all to H, halogens or alkyls, and none of them to Ga or In), ωB97M-V is off by a mean of 10 kJ/mol (3.1%), and passes the marks that were set beforehand.", "check_of_the_search": "Of 139 random reactions that were searched again, with 2.5 times the effort and other random starts, 0 of 263 species and 2 of 32 saddles came out over 4 kJ/mol lower. The largest fall in a barrier was 41 kJ/mol (13%). The reaction enthalpies moved by a mean of 0.1 kJ/mol (0.04%). That leaves out 1 whose repeat hadn't ended.", "products_less_reactants": {"enthalpy_at_298_K_kJ_per_mol": {"ωB97M-V": 521.1, "PBE0-D3(BJ)": 502.1, "r²SCAN-D4": 490.8, "ωB97M(2)": 523.2, "CCSD(T)": 517.1}, "agreement": "The 5 values agree on its sign. They span 32 kJ/mol, or 6% of ωB97M-V's.", "its_parts_kJ_per_mol": {"ωB97M-V electronic energy": 532.9, "spin–orbit shift": -0.5, "PBE0-D3(BJ) zero-point energy": -12.8, "heating to 298 K": 1.5}, "PBE0-D3(BJ)_entropy_at_298_K_J_per_mol_K": 173, "ωB97M-V_Gibbs_energy_at_1_bar_kJ_per_mol": {"298 K": 469, "500 K": 432, "700 K": 393}, "D3(BJ)_dispersion's_part_of_PBE0's_value_kJ_per_mol": 8.8}, "the_broken_bond_in_PBE0-D3(BJ)": {"ligand": "NCO", "distances_Å": {"Si–N": 1.684}, "bond_order": 0.78, "relaxed_force_constant_N_per_m": 413, "ligand's_intrinsic_charge_e": -0.42, "ligand's_Bader_charge_e": -0.81, "electronic_energy_to_part_the_unrelaxed_fragments_kJ_per_mol": 526, "their_relaxation_afterwards_kJ_per_mol": {"the rest": -10, "the ligand": -4}}, "ceilings_on_the_rate": {"method": "A rough ceiling, as no path was searched: the equilibrium constant, times the rate at which the two products would rejoin if every collision of hard spheres 5 Å across did so, and at most kT/h. A barrier to rejoining, a change of spin or the need to line up makes the real rate lower, perhaps by powers of ten. It's the forward rate alone, in the high-pressure limit, so a small molecule at a reactor's pressure can be far slower, and a surface far faster. The rates aren't checked against measurements, and an error of 10 kJ/mol changes one 8-fold at 300 °C. The methods share their entropies, whose error can be tenfold too, and isn't in the spread.", "200 °C": {"log10_of_the_rate_per_s": {"ωB97M-V": -38.4, "PBE0-D3(BJ)": -36.3, "r²SCAN-D4": -35.0, "ωB97M(2)": -38.6, "CCSD(T)": -37.9}, "spread_across_methods_in_powers_of_ten": 3.6, "in_ωB97M-V": {"set_by": "the products' parting", "ΔH_kJ_per_mol": 520, "log10_of_the_prefactor_of_exp(−ΔH/RT)_per_s": 19.1}}, "300 °C": {"log10_of_the_rate_per_s": {"ωB97M-V": -28.3, "PBE0-D3(BJ)": -26.5, "r²SCAN-D4": -25.5, "ωB97M(2)": -28.5, "CCSD(T)": -27.9}, "spread_across_methods_in_powers_of_ten": 3.0, "in_ωB97M-V": {"set_by": "the products' parting", "ΔH_kJ_per_mol": 520, "log10_of_the_prefactor_of_exp(−ΔH/RT)_per_s": 19.1}}, "400 °C": {"log10_of_the_rate_per_s": {"ωB97M-V": -21.2, "PBE0-D3(BJ)": -19.7, "r²SCAN-D4": -18.8, "ωB97M(2)": -21.3, "CCSD(T)": -20.9}, "spread_across_methods_in_powers_of_ten": 2.5, "in_ωB97M-V": {"set_by": "the products' parting", "ΔH_kJ_per_mol": 519, "log10_of_the_prefactor_of_exp(−ΔH/RT)_per_s": 19.1}}}, "species": [{"species": "Si(NCO)4", "name": "tetrakis(isocyanato)silane", "formula": "C4N4O4Si", "spin": "singlet", "starts_relaxed": {"by the learned potential": 32, "by DFT, until clearly higher": 2}, "in_PBE0-D3(BJ)": {"bonds_to_the_centre": [{"ligand": "NCO", "count": 4, "distances_Å": {"Si–N": 1.683}, "bond_order": 0.78, "relaxed_force_constant_N_per_m": 415, "ligand's_intrinsic_charge_e": -0.42}], "angles_degrees": {"N–Si–N": [107, 111]}, "centre's_charge_e": {"intrinsic": 1.68, "Bader": 3.26}, "dipole_moment_D": 0.01, "highest_filled_level_eV": -9.16, "orbital_gap_eV": 8.43, "zero_point_energy_kJ_per_mol": 151.1, "entropy_at_298_K_J_per_mol_K": 488, "strongest_harmonic_infrared_bands_[cm⁻¹,km/mol]": [[722, 637], [732, 366], [1533, 352], [2394, 838], [2404, 6254]], "atoms_Å": "Si 0.000 0.000 0.000; O -2.829 -2.726 0.544; C -1.898 -2.044 0.434; N -0.908 -1.377 0.336; O 3.928 -0.013 0.540; C 2.783 -0.165 0.432; N 1.608 -0.370 0.336; O -1.004 2.510 2.900; C -0.758 1.894 1.949; N -0.519 1.297 0.940; O -0.085 0.239 -3.957; C -0.123 0.320 -2.801; N -0.180 0.450 -1.612"}}, {"species": "Si(NCO)3", "name": "tris(isocyanato)silicon", "formula": "C3N3O3Si", "spin": "doublet", "⟨S²⟩_in_ωB97M-V": 0.752, "starts_relaxed": {"by the learned potential": 32, "by DFT, until clearly higher": 1}, "in_PBE0-D3(BJ)": {"bonds_to_the_centre": [{"ligand": "NCO", "count": 3, "distances_Å": {"Si–N": 1.698}, "bond_order": 0.83, "relaxed_force_constant_N_per_m": 388, "ligand's_intrinsic_charge_e": -0.41}], "angles_degrees": {"N–Si–N": [108]}, "centre's_charge_e": {"intrinsic": 1.23, "Bader": 2.45}, "centre's_intrinsic_spin_population": 0.77, "dipole_moment_D": 0.69, "highest_filled_level_eV": -6.85, "orbital_gap_eV": 3.59, "zero_point_energy_kJ_per_mol": 111.6, "entropy_at_298_K_J_per_mol_K": 430, "strongest_harmonic_infrared_bands_[cm⁻¹,km/mol]": [[628, 85], [650, 93], [708, 474], [1509, 188], [2383, 5883]], "atoms_Å": "Si 0.000 0.000 0.000; O -0.129 -1.008 -3.820; C -0.245 -0.595 -2.741; N -0.405 -0.141 -1.643; O 1.809 3.354 1.051; C 1.127 2.487 0.691; N 0.386 1.624 0.308; O -2.556 -1.668 2.513; C -1.955 -1.056 1.731; N -1.374 -0.396 0.915"}}, {"species": "NCO", "name": "the neutral radical of the isocyanato ligand", "formula": "CNO", "smiles": "[N]=C=O", "spin": "doublet", "⟨S²⟩_in_ωB97M-V": 0.764}], "run_times": ["search over shapes, conformers and spins, with the learned potential OrbMol-v2, 3 runs (3 to 13 atoms): 10 to 75 s each on 4 vCPUs (AMD EPYC).", "PBE0-D3(BJ) relaxations and vibrations, in the DFT code (13 atoms): 137 s on 8 vCPUs (AMD EPYC).", "single points in four functionals, with PBE0's charges and bond orders, in the DFT code (13 atoms): 82 s on 8 vCPUs (AMD EPYC).", "PBE0-D3(BJ) relaxations and vibrations, in the DFT code, 2 runs (3 to 10 atoms): 67 to 299 s each on 4 vCPUs (AMD EPYC, Intel Xeon).", "single points in four functionals, with PBE0's charges and bond orders, in the DFT code, 2 runs (3 to 10 atoms): 20 to 81 s each on 4 vCPUs (AMD EPYC).", "CCSD(T) in a triple-zeta basis, and MP2 in a quadruple-zeta one, in the DFT code, 2 runs (10 to 13 atoms): 434 to 750 s each on 16 vCPUs (AMD EPYC).", "CCSD(T) in a triple-zeta basis, and MP2 in a quadruple-zeta one, in the DFT code (3 atoms): 20 s on 4 vCPUs (AMD EPYC).", "PBE0-D3(BJ) single points of the two unrelaxed fragments, in the DFT code (10 atoms): 10 s on 4 vCPUs (AMD EPYC)."]}